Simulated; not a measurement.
{"formula": "NaAcF4", "space_group": "P4/mmm", "property": "spin–orbit splittings at the band edges", "method": {"name": "r²SCAN with spin–orbit coupling", "program": "dft", "known_error": "In our tests on 11 semiconductors with no atom heavier than tellurium, r²SCAN's split-off energies were typically 5% under the measured ones (in Carrier and Wei, arXiv:cond-mat/0403409), while its gaps are usually too narrow, and its spin splittings have had only one test against measurement (Sakano et al., arXiv:1205.3005)."}, "notes": ["The bands, and so the gap, were made self-consistent with spin–orbit coupling, with no atom moved.", "The crystal has an inversion, which with time reversal keeps every level twofold, so no band's spins are split.", "The remaining notes are on the crystal's structure and ground state.", "The gap of a halide in r²SCAN is typically 25 to 35% too narrow, by our tests."], "values": {"r²SCAN_gap_without_the_coupling_eV": 7.08, "r²SCAN_gap_with_the_coupling_eV": 6.98, "valence_top_at": "X", "conduction_bottom_at": "Γ", "valence_spin_splitting_meV": 0, "valence_spin_splitting_coefficient_α_eV_Å": 0, "conduction_spin_splitting_meV": 0, "conduction_spin_splitting_coefficient_α_eV_Å": 0}, "structure": {"cell": {"a": 4.149, "c": 5.65}, "sites": [["Na", "1a", 0, 0, 0], ["Ac", "1d", 0.5, 0.5, 0.5], ["F", "4i", 0, 0.5, 0.2529]], "relaxed_in": "r²SCAN", "starting_structure": "a calculated one from the Alexandria database"}, "ground_state": {"method": "r²SCAN", "program": "dft", "energy_above_hull_meV_per_atom": 65, "magnetic_order": "none"}, "notes_on_the_results": {"notes": ["Without the coupling, neither edge is a threefold level that lies clear of the other bands, so no split-off energy is given.", "The remaining notes are on the crystal's structure and ground state.", "Another structure of this formula, one built by analogy with a form of NaYF₄, in space group P3, lies 32 meV per atom below the crystal."]}, "run_times": {"this_property": ["r²SCAN+SOC single point with band energies (6 atoms, 96 k-points, with a search for the band edges over many further k-points): 30 s on 16 vCPUs (Intel Xeon)."]}}